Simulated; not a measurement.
{"formula": "CdTe", "space_group": "P6_422", "property": "Raman spectrum", "method": {"name": "harmonic modes at Γ, from force constants by displacements in r²SCAN+rVV10, and Born charges and Raman tensors by perturbation theory in r²SCAN, with Placzek's formula for a powder's areas at 532 nm and 300 K, off resonance", "program": "The DFT code, with our own scripts for the modes, their symmetries and their areas", "known_error": "In our tests on 40 insulators, half of 110 measured Raman lines were met within 1.4%, and nine in ten within 7%; the line of largest area was the one that is measured strongest in 8 of 10 crystals (whose spectra we took from memory), and no efficiency was set against a measured one."}, "notes": ["Strongest means of largest area. Widths aren't calculated, and a narrow line may stand taller.", "Only a few kinds of bond are examined in naming a mode's motion, so it may also stretch others.", "Polar modes are given at their transverse frequencies, with only the Raman area that is scattered within about 15 cm⁻¹ of those. Their longitudinal and oblique waves scatter at other frequencies, and are left out of the lines, the total and the shares.", "The values leave out spin–orbit coupling.", "The remaining notes are on the crystal's structure and ground state.", "A real form can lie above another if it is made at high pressure or temperature. DFT can also misrank two forms, as r²SCAN puts rutile above anatase, and hcp Co above bcc.", "Without spin–orbit coupling, a narrow gap in r²SCAN+rVV10 of a compound of Sb, Te, Hg or Tl can be too wide as well as too narrow."], "caution": "Some of these results are doubtful; see the notes after them.", "values": {"lines_allowed_by_symmetry": 5, "strongest_line_cm-1": 152, "strongest_line_percent_of_area": 45, "strongest_line_efficiency_1e-9_per_cm_per_sr": 1200, "total_efficiency_1e-9_per_cm_per_sr": 2600, "lines": [{"frequency_cm-1": 32, "symmetry": "E1", "area_percent_of_strongest": null, "kinetic_energy_and_motion": "Cd 64%, Te 36%"}, {"frequency_cm-1": 101, "symmetry": "E2", "area_percent_of_strongest": 55, "kinetic_energy_and_motion": "Te 51%, Cd 49%"}, {"frequency_cm-1": 115, "symmetry": "E1", "area_percent_of_strongest": 68, "kinetic_energy_and_motion": "Te 75%, Cd 25%"}, {"frequency_cm-1": 141, "symmetry": "E1", "area_percent_of_strongest": "<1", "kinetic_energy_and_motion": "Cd 64%, Te 36%; stretches Cd–Te"}, {"frequency_cm-1": 152, "symmetry": "E2", "area_percent_of_strongest": 100, "kinetic_energy_and_motion": "Cd 51%, Te 49%; stretches Cd–Te"}], "optical_modes_by_where_symmetry_allows_them": {"Raman": "2E2", "infrared": "A2", "Raman and infrared": "3E1", "neither Raman nor infrared": "2B1 + 2B2"}, "mean_electronic_permittivity": 9.92}, "measured": ["Measured on CdTe (F-43m): electronic permittivity 7.3 (single crystal, 293 K, polished on pitch, infrared reflectivity).", "Measured on CdTe (F-43m): electronic permittivity 7.1.", "Measured on CdTe (F-43m): electronic permittivity 7.13."], "structure": {"cell": {"a": 4.526, "c": 10.426}, "sites": [["Cd", "3c", 0.5, 0, 0], ["Te", "3d", 0.5, 0, 0.5]], "relaxed_in": "r²SCAN+rVV10", "starting_structure": "a calculated one from the Materials Project"}, "ground_state": {"method": "r²SCAN+rVV10", "program": "dft", "energy_above_hull_meV_per_atom": 72, "magnetic_order": "none"}, "notes_on_the_results": {"notes": ["Its lines under 50 cm⁻¹ aren't counted among the strongest, in the shares or in the efficiencies. They lie close to the laser's own line, and their areas go nearly as the inverse square of an unsure frequency. As calculated, and in percent of the strongest line above 50 cm⁻¹, the area is 217 at 32 cm⁻¹.", "The line at 115 cm⁻¹ is 68% as strong as the strongest, so the calculation's error could make them change places.", "With a least direct gap of only 0.79 eV in r²SCAN+rVV10, the Raman strengths are rough, and in our test a gap of 1.2 eV gave ZnO the wrong strongest line. They grow fast as a gap narrows, so any error in the gap shows in them, and a laser of 2.33 eV that is near the real gap, or above it, gives other strengths, by resonance.", "The lowest frequency is too near zero to tell whether the crystal would distort, since for such a vibration a real one under 20 cm⁻¹ can't be told from an imaginary one.", "A separate calculation of its harmonic spectrum, by frozen waves, found no imaginary mode at its own wavevectors.", "The remaining notes are on the crystal's structure and ground state.", "The crystal's relaxation began in space group P3_121 with 6 atoms in the primitive cell, and ended within 0.03 Å of the higher symmetry of space group P6_422.", "The crystal lies 72 meV per atom above another structure of this formula, a measured one (COD 9008840) in space group F-43m."]}, "run_times": {"this_property": ["r²SCAN+rVV10 finite-difference Γ-point phonons with their ground state (6 atoms, 243 k-points): 49 s on 16 vCPUs (AMD EPYC).", "r²SCAN DFPT permittivity and Born charges with their ground state (6 atoms, 243 k-points, further k-points of its own for the field's response): 38 s on 16 vCPUs (AMD EPYC).", "r²SCAN DFPT Raman tensors and χ⁽²⁾ with their ground state (6 atoms, 75 k-points, 405-point k-mesh for the density and further k-points of its own for the field's response): 7.9 min on 16 vCPUs (AMD EPYC).", "Together these used 2.5 vCPU-hours."]}}